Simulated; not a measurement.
{"series": "The B–Nb system: Hall coefficients", "what_changes": "the structure, and the share of Nb where the formulas differ", "about": "These values are gathered from the members' own records, and the series may have further members that aren't given here. A pair of members is compared in the methods that have both. The methods disagree on it if two put it in opposite orders, each by more than any stated margin, and it's otherwise too close to tell if one is within that margin. Signs are counted likewise. A percentage is null where the mean size is within the margin. Agreement between methods doesn't show that they're right.", "quantities": [{"quantity": "the mean weak-field Hall coefficient at 295 K, for equal mean free paths, in 1e-10 m³/C", "methods_and_checks": ["Plane-wave PAW DFT, on perfect crystals at zero pressure, some of which may really be disordered, or stable only at another pressure or temperature. The main method is r²SCAN. Every method takes the main one's 0 K lattice. The transport is semiclassical, and the scattering isn't calculated: all states are assumed to have equal paths. The mean is a third of the Hall tensor's trace, and is negative for electrons. Our Hall coefficients missed their lab check, which was fixed beforehand for equal paths. In 15 nonmagnetic compounds at room temperature, two of them silicides and none an aluminide, the main method's differed from the measured ones by a median 59%, with one sign wrong, and 5 of 14 elements' signs were wrong too. For equal times the compounds' differed by 57%, with no sign wrong. With the phonons' own scattering they differed by 39%, with no sign wrong, in the 14 that gave a value. Most of the measurements are of films or were read off figures, and three doubtful ones were left out. Other studies of three of our worst misses, which we looked for only afterwards, differ from those used by up to tenfold and lie nearer to ours, so these figures may overstate our errors up to twofold."], "members": [{"member": "NbB2 (P6/mmm)", "r²SCAN": -1.2, "PBEsol": -1.21, "LAK": -1.2, "HSE06": -1.2, "r²SCAN with spin–orbit coupling": -1.21}, {"member": "Nb2B3 (Cmcm)", "note": "In HSE06 the program warned of a possible lower state, with a gap or unpaired spins, though true metals can get that warning too. None was searched for. In r²SCAN its bands' parts of the mean Hall coefficient for equal paths nearly cancel, so unequal scattering could change even its sign.", "r²SCAN": -0.455, "PBEsol": -0.472, "LAK": -0.487, "HSE06": -0.494, "r²SCAN with spin–orbit coupling": -0.483}, {"member": "Nb3B4 (Immm)", "r²SCAN": -1.31, "PBEsol": -1.28, "LAK": -1.34, "HSE06": -1.22, "r²SCAN with spin–orbit coupling": -1.3}, {"member": "Nb5B6 (Cmmm)", "r²SCAN": -2.87, "PBEsol": -2.81, "LAK": -2.85, "HSE06": -2.9, "r²SCAN with spin–orbit coupling": -2.9}, {"member": "NbB (Cmcm)", "r²SCAN": -5.84, "PBEsol": -5.64, "LAK": -5.98, "HSE06": -6.07, "r²SCAN with spin–orbit coupling": -5.9}], "agreement": {"margin": 0.05, "all methods": {"on_each_member's_sign": {"agree": 5, "disagree": 0}, "on_each_pair's_order": {"agree": 9, "disagree": 0, "too_close_to_tell": 1}}, "PBEsol against r²SCAN": {"on_each_member's_sign": {"agree": 5, "disagree": 0}, "on_each_pair's_order": {"agree": 10, "disagree": 0}, "mean_difference": 0.0526, "mean_absolute_difference_as_percent_of_the_mean_size": 2.7, "mean_absolute_difference_in_changes_between_members_as_percent_of_their_mean_size": 4.1}, "LAK against r²SCAN": {"on_each_member's_sign": {"agree": 5, "disagree": 0}, "on_each_pair's_order": {"agree": 10, "disagree": 0}, "mean_difference": -0.0364, "mean_absolute_difference_as_percent_of_the_mean_size": 1.9, "mean_absolute_difference_in_changes_between_members_as_percent_of_their_mean_size": 2.8}, "HSE06 against r²SCAN": {"on_each_member's_sign": {"agree": 5, "disagree": 0}, "on_each_pair's_order": {"agree": 9, "disagree": 0, "too_close_to_tell": 1}, "mean_difference": -0.0418, "mean_absolute_difference_as_percent_of_the_mean_size": 3.3, "mean_absolute_difference_in_changes_between_members_as_percent_of_their_mean_size": 5.5}, "r²SCAN with spin–orbit coupling against r²SCAN": {"on_each_member's_sign": {"agree": 5, "disagree": 0}, "on_each_pair's_order": {"agree": 10, "disagree": 0}, "mean_difference": -0.0236, "mean_absolute_difference_as_percent_of_the_mean_size": 1.2, "mean_absolute_difference_in_changes_between_members_as_percent_of_their_mean_size": 1.3}}}, {"quantity": "the mean weak-field Hall coefficient at 295 K, for equal relaxation times, in 1e-10 m³/C", "methods_and_checks": ["Plane-wave PAW DFT, on perfect crystals at zero pressure, some of which may really be disordered, or stable only at another pressure or temperature. The main method is r²SCAN. Every method takes the main one's 0 K lattice. The transport is semiclassical, and the scattering isn't calculated: all states are assumed to have equal times. The mean is a third of the Hall tensor's trace, and is negative for electrons. Our Hall coefficients missed their lab check, which was fixed beforehand for equal paths. In 15 nonmagnetic compounds at room temperature, two of them silicides and none an aluminide, the main method's differed from the measured ones by a median 59%, with one sign wrong, and 5 of 14 elements' signs were wrong too. For equal times the compounds' differed by 57%, with no sign wrong. With the phonons' own scattering they differed by 39%, with no sign wrong, in the 14 that gave a value. Most of the measurements are of films or were read off figures, and three doubtful ones were left out. Other studies of three of our worst misses, which we looked for only afterwards, differ from those used by up to tenfold and lie nearer to ours, so these figures may overstate our errors up to twofold."], "members": [{"member": "NbB2 (P6/mmm)", "r²SCAN": -1.11, "PBEsol": -1.12, "LAK": -1.14, "HSE06": -1.1, "r²SCAN with spin–orbit coupling": -1.14}, {"member": "Nb2B3 (Cmcm)", "note": "In HSE06 the program warned of a possible lower state, with a gap or unpaired spins, though true metals can get that warning too. None was searched for. In r²SCAN its bands' parts of the mean Hall coefficient for equal paths nearly cancel, so unequal scattering could change even its sign.", "r²SCAN": -1.32, "PBEsol": -1.36, "LAK": -1.32, "HSE06": -1.35, "r²SCAN with spin–orbit coupling": -1.39}, {"member": "Nb3B4 (Immm)", "r²SCAN": -1.6, "PBEsol": -1.59, "LAK": -1.61, "HSE06": -1.59, "r²SCAN with spin–orbit coupling": -1.61}, {"member": "Nb5B6 (Cmmm)", "r²SCAN": -3.24, "PBEsol": -3.13, "LAK": -3.22, "HSE06": -3.44, "r²SCAN with spin–orbit coupling": -3.26}, {"member": "NbB (Cmcm)", "r²SCAN": -5.89, "PBEsol": -5.68, "LAK": -6.05, "HSE06": -6.09, "r²SCAN with spin–orbit coupling": -5.85}], "agreement": {"margin": 0.05, "all methods": {"on_each_member's_sign": {"agree": 5, "disagree": 0}, "on_each_pair's_order": {"agree": 10, "disagree": 0}}, "PBEsol against r²SCAN": {"on_each_member's_sign": {"agree": 5, "disagree": 0}, "on_each_pair's_order": {"agree": 10, "disagree": 0}, "mean_difference": 0.056, "mean_absolute_difference_as_percent_of_the_mean_size": 2.9, "mean_absolute_difference_in_changes_between_members_as_percent_of_their_mean_size": 5.4}, "LAK against r²SCAN": {"on_each_member's_sign": {"agree": 5, "disagree": 0}, "on_each_pair's_order": {"agree": 10, "disagree": 0}, "mean_difference": -0.036, "mean_absolute_difference_as_percent_of_the_mean_size": 1.7, "mean_absolute_difference_in_changes_between_members_as_percent_of_their_mean_size": 3.4}, "HSE06 against r²SCAN": {"on_each_member's_sign": {"agree": 5, "disagree": 0}, "on_each_pair's_order": {"agree": 10, "disagree": 0}, "mean_difference": -0.082, "mean_absolute_difference_as_percent_of_the_mean_size": 3.4, "mean_absolute_difference_in_changes_between_members_as_percent_of_their_mean_size": 5.5}, "r²SCAN with spin–orbit coupling against r²SCAN": {"on_each_member's_sign": {"agree": 5, "disagree": 0}, "on_each_pair's_order": {"agree": 10, "disagree": 0}, "mean_difference": -0.018, "mean_absolute_difference_as_percent_of_the_mean_size": 1.3, "mean_absolute_difference_in_changes_between_members_as_percent_of_their_mean_size": 2.1}}}, {"quantity": "the mean weak-field Hall coefficient at 295 K, for the phonons' own scattering, in 1e-10 m³/C", "methods_and_checks": ["Plane-wave PAW DFT, on perfect crystals at zero pressure, some of which may really be disordered, or stable only at another pressure or temperature. The main method is r²SCAN. The linearised Boltzmann equation was solved at 295 K, at each functional's own 0 K lattice and without spin–orbit coupling, with harmonic phonons and their couplings from density-functional perturbation theory. It leaves out thermal expansion, anharmonicity, defects and all other scattering. The mean is a third of the Hall tensor's trace, and is negative for electrons. Our Hall coefficients missed their lab check, which was fixed beforehand for equal paths. In 15 nonmagnetic compounds at room temperature, two of them silicides and none an aluminide, the main method's differed from the measured ones by a median 59%, with one sign wrong, and 5 of 14 elements' signs were wrong too. For equal times the compounds' differed by 57%, with no sign wrong. With the phonons' own scattering they differed by 39%, with no sign wrong, in the 14 that gave a value. Most of the measurements are of films or were read off figures, and three doubtful ones were left out. Other studies of three of our worst misses, which we looked for only afterwards, differ from those used by up to tenfold and lie nearer to ours, so these figures may overstate our errors up to twofold."], "members": [{"member": "NbB2 (P6/mmm)", "r²SCAN": -0.933, "PBEsol": -0.901, "RPBE": -0.945}, {"member": "Nb3B4 (Immm)", "r²SCAN": -1.35}, {"member": "NbB (Cmcm)", "r²SCAN": -5.16, "PBEsol": -4.81, "RPBE": -5.09}], "agreement": {"margin": 0.05, "all methods": {"on_each_member's_sign": {"agree": 2, "disagree": 0}, "on_each_pair's_order": {"agree": 1, "disagree": 0}}, "PBEsol against r²SCAN": {"on_each_member's_sign": {"agree": 2, "disagree": 0}, "on_each_pair's_order": {"agree": 1, "disagree": 0}, "mean_difference": 0.191, "mean_absolute_difference_as_percent_of_the_mean_size": 6.3, "mean_absolute_difference_in_changes_between_members_as_percent_of_their_mean_size": 7.5}, "RPBE against r²SCAN": {"on_each_member's_sign": {"agree": 2, "disagree": 0}, "on_each_pair's_order": {"agree": 1, "disagree": 0}, "mean_difference": 0.029, "mean_absolute_difference_as_percent_of_the_mean_size": 1.3, "mean_absolute_difference_in_changes_between_members_as_percent_of_their_mean_size": 1.9}}}, {"quantity": "the transverse magnetoresistance at 295 K, in 10 T and for a path of 10 nm, in %", "methods_and_checks": ["Plane-wave PAW DFT, on perfect crystals at zero pressure, some of which may really be disordered, or stable only at another pressure or temperature. The main method is r²SCAN. Every method takes the main one's 0 K lattice. The transport is semiclassical, and the scattering isn't calculated: all states are assumed to have equal paths. It's a mean over three axes at right angles, and has no lab check."], "members": [{"member": "NbB2 (P6/mmm)", "r²SCAN": 1.0, "PBEsol": 1.0, "LAK": 1.1, "HSE06": 1.0, "r²SCAN with spin–orbit coupling": 0.97}, {"member": "Nb2B3 (Cmcm)", "note": "In HSE06 the program warned of a possible lower state, with a gap or unpaired spins, though true metals can get that warning too. None was searched for.", "r²SCAN": 2.1, "PBEsol": 2.2, "LAK": 2.1, "HSE06": 2.0, "r²SCAN with spin–orbit coupling": 2.1}, {"member": "Nb3B4 (Immm)", "r²SCAN": 1.7, "PBEsol": 1.7, "LAK": 1.8, "HSE06": 1.7, "r²SCAN with spin–orbit coupling": 1.6}, {"member": "Nb5B6 (Cmmm)", "r²SCAN": 2.2, "PBEsol": 2.2, "LAK": 2.2, "HSE06": 2.1, "r²SCAN with spin–orbit coupling": 2.0}, {"member": "NbB (Cmcm)", "r²SCAN": 1.3, "PBEsol": 1.3, "LAK": 1.3, "HSE06": 1.3, "r²SCAN with spin–orbit coupling": 1.3}], "agreement": {"margin": 0.01, "all methods": {"on_each_member's_sign": {"agree": 5, "disagree": 0}, "on_each_pair's_order": {"agree": 9, "disagree": 1}}, "PBEsol against r²SCAN": {"on_each_member's_sign": {"agree": 5, "disagree": 0}, "on_each_pair's_order": {"agree": 9, "disagree": 0, "too_close_to_tell": 1}, "mean_difference": 0.02, "mean_absolute_difference_as_percent_of_the_mean_size": 1.2, "mean_absolute_difference_in_changes_between_members_as_percent_of_their_mean_size": 6.3}, "LAK against r²SCAN": {"on_each_member's_sign": {"agree": 5, "disagree": 0}, "on_each_pair's_order": {"agree": 10, "disagree": 0}, "mean_difference": 0.04, "mean_absolute_difference_as_percent_of_the_mean_size": 2.4, "mean_absolute_difference_in_changes_between_members_as_percent_of_their_mean_size": 9.4}, "HSE06 against r²SCAN": {"on_each_member's_sign": {"agree": 5, "disagree": 0}, "on_each_pair's_order": {"agree": 10, "disagree": 0}, "mean_difference": -0.04, "mean_absolute_difference_as_percent_of_the_mean_size": 2.4, "mean_absolute_difference_in_changes_between_members_as_percent_of_their_mean_size": 9.4}, "r²SCAN with spin–orbit coupling against r²SCAN": {"on_each_member's_sign": {"agree": 5, "disagree": 0}, "on_each_pair's_order": {"agree": 9, "disagree": 1}, "mean_difference": -0.066, "mean_absolute_difference_as_percent_of_the_mean_size": 4.0, "mean_absolute_difference_in_changes_between_members_as_percent_of_their_mean_size": 15.6}}}]}